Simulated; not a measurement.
{"formula": "Ni2InGa5", "space_group": "Immm", "property": "Bader charges", "method": {"name": "r²SCAN, with Bader's analysis of the density", "program": "our DFT code", "known_error": "In our tests on over 100 crystals, our DFT code's and VASP's mean charges of an element differed by 0.01 e in the median, and by about 0.3 e at most, in perchlorates, where our DFT code's match a calculation with all the electrons."}, "notes": ["A Bader charge is not an oxidation state: in a salt it's usually smaller, and in an alloy it also counts how the atoms share the space.", "Our own script averages the atoms' charges, and gives any maximum of the density on a bond between two like atoms of a non-metal or metalloid to those atoms.", "Electrons between the atoms, as in an electride, count as an atom's unless the density has a maximum there."], "structure": {"cell": {"a": 3.733, "b": 7.798, "c": 8.638}, "sites": [["Ni", "4i", 0, 0, 0.2269], ["In", "2b", 0, 0.5, 0.5], ["Ga", "2c", 0.5, 0.5, 0], ["Ga", "8l", 0, 0.3134, 0.1592]], "relaxed_in": "r²SCAN", "starting_structure": "a calculated one from the Alexandria database"}, "values": {"mean_charges_e": {"Ni": -0.56, "In": 0.48, "Ga": 0.13}, "mean_basin_volumes_Å3": {"Ni": 14.2, "In": 20.2, "Ga": 15.4}}, "ground_state": {"method": "r²SCAN", "program": "our DFT code", "energy_above_hull_meV_per_atom": 112, "magnetic_order": "none"}, "run_times": {"this_property": ["Our DFT code, r²SCAN single point with Bader charges (8 atoms, 800 k-points): 66 s on 4 vCPUs (Intel Xeon)."]}}